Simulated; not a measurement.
{"formula": "KMoO(PO4)Cl", "space_group": "P4/nmm", "property": "magnetic ground state among collinear orders", "method": {"name": "r²SCAN+U (U = 2.7 eV on Mo)", "program": "dft", "known_error": "On oxides and halides with a U in our tests, it told rightly whether a magnet has a net moment or is an antiferromagnet in 158 of 184, missed measured ordered moments by 0.3 μB on average, and gave an order to 10 of 11 that really have none. Its competing phases and elements may have used one too. Put on one zero, their energies agreed within 0.13 meV per atom in nine of ten, but about one magnetic run in fifty ended in another state."}, "notes": ["The moments are spins alone, and a site's is that within a sphere whose radius is about 0.4 of its atom's shortest bond. That holds only a third to three quarters of a 4d or 5d ion's spin.", "A label such as O1 counts that element's sites, in the structure's order.", "The gap in r²SCAN+U may be too narrow, but a U on Mo or W can also open a gap in a crystal that is really a metal.", "A U can give moments to a compound with one d electron that really has none, as it does the metal SrVO₃, and VO₂, whose ions really pair."], "caution": "Some of these results are doubtful; see the notes after them.", "structure": {"origin_choice": 2, "cell": {"a": 6.464, "c": 7.342}, "sites": [["K", "2a", 0.75, 0.25, 0], ["Mo", "2c", 0.25, 0.25, 0.4073], ["P", "2b", 0.75, 0.25, 0.5], ["O", "2c", 0.25, 0.25, 0.6332], ["O", "8i", 0.25, 0.5625, 0.3716], ["Cl", "2c", 0.25, 0.25, 0.0518]], "relaxed_in": "r²SCAN+U (U = 2.7 eV on Mo)", "starting_structure": "a calculated one from the Materials Project"}, "values": {"magnetic_order": "antiferromagnetic", "kind_of_order_is_decided_in_this_method": true, "net_moment_μB_per_formula_unit": 0.0, "site_moments_μB": {"Mo": [0.42, -0.42], "O1": [0.11, -0.11]}, "list_of_orders": [{"order": "the ground state's order (spins opposed in half of the Mo–Mo pairs at 4.77 Å, all at 6.46 Å and all at 7.34 Å)", "energy_meV_per_magnetic_atom": -1.8}, {"order": "spins opposed in half of the Mo–Mo pairs at 4.77 Å, all at 6.46 Å and none at 7.34 Å", "energy_meV_per_magnetic_atom": -1.8}, {"order": "spins opposed in half of the Mo–Mo pairs at 4.77 Å, half at 6.46 Å and none at 7.34 Å", "energy_meV_per_magnetic_atom": -0.5}, {"order": "spins opposed in half of the Mo–Mo pairs at 4.77 Å, half at 6.46 Å and all at 7.34 Å", "energy_meV_per_magnetic_atom": -0.5}, {"order": "parallel spins", "energy_meV_per_magnetic_atom": 0}, {"order": "spins opposed in all of the Mo–Mo pairs at 4.77 Å, none at 6.46 Å and all at 7.34 Å", "energy_meV_per_magnetic_atom": 1.7}]}, "ground_state": {"method": "r²SCAN+U", "program": "dft", "energy_above_hull_meV_per_atom": 0}, "notes_on_the_results": {"notes": ["By their coarse meshes of k-points, the list's energies can be several meV off.", "In a separate calculation of its elastic constants at 0 K, a strain lowered the structure's energy, so it came out mechanically unstable. These values are for it undistorted.", "Spins are opposed in half of the Mo–Mo pairs at 4.77 Å and in all at 6.46 Å.", "This is the lowest state found from nine collinear starts. The list's distances and energies, per Mo, are from rougher runs with fewer k-points, on the structure relaxed from parallel spins. With the full k-points, and relaxed only where that promised a gain, this state lies 1.8 meV per Mo below parallel spins. Relaxing this order promised next to no gain, so its structure is the one to which the parallel start relaxed. The list leaves out further states, from 0.0 up.", "The electrons with a U may settle in several states, and this is the lowest that a search found in this cell."]}}